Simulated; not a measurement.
{"formula": "PbCdNiO4", "space_group": "Imma", "property": "refractive index and optical absorption", "method": {"name": "r²SCAN+U by independent particles, moved to HSE06's gap, without excitons, local fields, phonons or spin–orbit coupling", "program": "dft", "known_error": "We have no test on magnets, and in our tests on 54 other crystals with direct gaps over 1.2 eV, it missed the refractive index measured below the gap by 3% on average."}, "notes": ["HSE06 can hold up moments and open a false gap in a compound that is really a metal, as many with one d electron or a mixed valence are.", "The onsets share the error of HSE06's gap. In our tests on 44 magnetic insulators of 3d metals, HSE06 missed the measured gap, mostly an edge of absorption, by 0.7 eV on average, and was usually too wide.", "The remaining notes are on the crystal's structure and ground state.", "In our tests on oxides of divalent Mn or Ni, the gap in r²SCAN with a U was mostly too narrow, by up to 1.8 eV.", "r²SCAN+U can choose the wrong magnetic order, or give one to a crystal that really has none."], "caution": "Some of these results are doubtful; see the notes after them.", "structure": {"cell": {"a": 6.298, "b": 6.618, "c": 8.924}, "sites": [["Pb", "4a", 0, 0, 0], ["Cd", "4e", 0, 0.25, 0.6396], ["Ni", "4c", 0.25, 0.25, 0.25], ["O", "8h", 0, 0.0369, 0.2382], ["O", "8i", 0.2316, 0.25, 0.015]], "relaxed_in": "r²SCAN+U (U = 2.4 eV on Ni)", "starting_structure": "a calculated one from the Alexandria database"}, "values": {"refractive_index_at_long_wavelengths": 2.2, "electronic_permittivity": 4.86, "refractive_index_at_589_nm": 2.38, "refractive_index_at_589_nm_by_polarisation": {"along a": 2.32, "along b": 2.39, "along c": 2.43}, "birefringence_at_long_wavelengths": 0.107, "birefringence_at_589_nm": 0.104, "abbe_number": null, "onset_of_direct_absorption_at_1_per_μm_eV": 2.32, "onset_above_band_gap_eV": 1.09, "onset_of_direct_absorption_at_10_per_μm_eV": 2.92, "direct_absorption_at_589_nm_per_μm": 0.3, "efficiency_of_an_ideal_solar_cell_0.5_μm_thick_by_direct_absorption_percent": 10.5}, "ground_state": {"method": "r²SCAN+U", "program": "dft", "energy_above_hull_meV_per_atom": 3, "magnetic_order": "antiferromagnetic"}, "notes_on_the_results": {"notes": ["Every transition is moved up by 0.91 eV, which makes the least direct gap 1.23 eV, as in HSE06. That is also its band gap.", "The transition across r²SCAN+U's least direct gap is forbidden or nearly so: its Kane energy 2|p|²/m is under 0.01 eV. The first transition at that point whose mean Kane energy is 1 eV or more lies 1.13 eV higher.", "Direct absorption that is under 1 per μm, but can still matter in a thick piece, begins at the least direct gap of 1.23 eV.", "Some polarisation reaches 1 per μm at 2.25 eV, and at 2.53 eV all of them do, a spread of 0.28 eV. By axis, it is first reached at 2.25 eV along a, 2.31 eV along b and 2.53 eV along c.", "Up to 8 eV, the mean ε₂, smoothed by 0.1 eV, has peaks of 4.4 at 6.4 eV and 3.8 at 7.3 eV.", "Light of 589 nm lies above the direct gap, so the index there is the real part of a complex one, which we haven't tested and which can change fast with the wavelength. The mean index rises by 0.2227 from 656 to 486 nm, for an Abbe number of 6.2, which doesn't count, since the crystal absorbs at or near those wavelengths.", "Sunlight (AM1.5G) offers 38.5 mA/cm² above the band gap of 1.23 eV, of which a film 500 nm thick on a mirror, with no reflection at its front, absorbs 12.6. With only the radiative loss of a perfect absorber with that gap, a film's efficiency would be 10.5%. That is as uncertain as the absorption near the edge.", "The shift exceeds the gap that it corrects, so the strength of the absorption near the edge is uncertain. Where that absorption is strong, the index is uncertain too, even at long wavelengths. In a magnet one shift for all transitions is crude, and those within an ion's own shell, which colour many such crystals, are missing. If p, d or f levels of Pb form a band edge, spin–orbit coupling mixes them, which can brighten a weak or forbidden transition, though not one that parity forbids, and can shrink the spread between polarisations.", "The remaining notes are on the crystal's structure and ground state.", "The ground state's band edges weren't searched for again with spin–orbit coupling, so its gap with that may be too wide."]}, "run_times": {"this_property": ["HSE06 single point with band energies (28 atoms, 24 k-points, bands at 4 k-points, spin-polarised): 1.7 min on 16 vCPUs (Intel Xeon).", "r²SCAN+U single point with independent-particle optics (28 atoms, 96 k-points, 48-point k-mesh for the optics, 253 bands, k·p interpolation between the k-points, spin-polarised): 3.3 min on 16 vCPUs (Intel Xeon).", "r²SCAN+U single point with independent-particle optics (28 atoms, 96 k-points, 1 k-point for the optics, 53 empty bands, spin-polarised): 87 s on 16 vCPUs (Intel Xeon).", "Together these used 1.7 vCPU-hours."]}}